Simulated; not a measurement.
{"formula": "NaBa4CuO4(CO3)2", "space_group": "I-42m", "property": "band gap", "method": {"name": "HSE06, without phonons or spin–orbit coupling, but for the values that name the coupling", "program": "dft", "known_error": "In our one test on a compound with trivalent Cu, Ag or Au, the mixed-valent AgO, HSE06's gap was a few tenths of an eV narrower than the measured one, though it often overstates other metals' gaps between d levels."}, "notes": ["If this gap lies between the filled and the empty d levels of Cu, HSE06 may overstate it, since in pyrite it sets such levels over 1 eV farther apart than GW does (Zhang and Jiang, 2021, Front. Chem. 9, 747972).", "Coordinates of k are in the reciprocal axes of the conventional cell."], "values": {"band_gap_eV": 2.8, "gap_type": "indirect", "valence_top_at": "zone-boundary point k = (0, 0, 1)", "conduction_bottom_at": "zone-boundary point k = (0.5, 0.5, 0.5)", "least_direct_gap_eV": 3.54, "least_direct_gap_at": "zone-boundary point k = (0.5, 0.5, 0)", "band_gap_with_spin_orbit_eV": 2.8}, "structure": {"cell": {"a": 5.826, "c": 15.427}, "sites": [["Na", "2a", 0, 0, 0], ["Ba", "8h", 0, 0.5, 0.1173], ["Cu", "2b", 0, 0, 0.5], ["C", "4e", 0, 0, 0.2322], ["O", "4e", 0, 0, 0.148], ["O", "8i", 0.1367, 0.1367, 0.2722], ["O", "8i", 0.2229, 0.2229, 0.5024]], "relaxed_in": "r²SCAN", "starting_structure": "a calculated one from the Materials Project"}, "ground_state": {"method": "r²SCAN", "program": "dft", "energy_above_hull_meV_per_atom": 0, "band_gap_eV": 1.53, "magnetic_order": "none"}, "notes_on_the_results": {"notes": ["Spin–orbit coupling doesn't change the gap in r²SCAN on this structure, and so is taken not to change HSE06's.", "In hindsight, the test on AgO probably shows no error of HSE06's."]}, "run_times": {"this_property": ["HSE06 single point with band energies (18 atoms, 32 k-points, bands at 2 k-points): 27 s on 16 vCPUs (AMD EPYC).", "r²SCAN+SOC single point with band energies (18 atoms, 32 k-points, with a search for the band edges over many further k-points): 56 s on 16 vCPUs (AMD EPYC).", "Together these used 22 vCPU-minutes.", "Of these, the runs added for a study of the band edges with spin–orbit coupling (methods run: r²SCAN+SOC) used 15 vCPU-minutes.", "A calculation may also rest on runs that weren't added for it."]}}